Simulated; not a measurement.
{"formula": "BaIrO3", "space_group": "Pm-3m", "property": "formation and cohesive energy", "units": {"formation energy": "eV per atom", "cohesive energy": "eV per atom"}, "notes": ["These energies are for 0 K, without zero-point motion, and without spin–orbit coupling unless their method names it.", "The starting structure is a calculated one from the Materials Project, with 5 atoms in the primitive cell.", "Each ground state has the lowest of a few collinear magnetic orders, which needn't be the real crystal's.", "A method without structure_from relaxed the crystal itself. Its time sums all of its runs on this crystal, with any search of magnetic orders. A method with structure_from starts from that ground state, whose runs its time leaves out, and so does one with relaxed_again_from, which then relaxes the crystal by its own method. Runs on elements and free atoms, which many crystals share, are mostly left out too. Machines differ, so like runs' times can differ severalfold. K-points are counted before symmetry."], "notes_on_several_methods": [{"methods": ["RPBE", "LAK", "r²SCAN", "r²SCAN+D3", "r²SCAN+D4", "r²SCAN+rVV10", "SCAN", "r²SCAN+rVV10, corrected for spin–orbit coupling", "r²SCAN, corrected for spin–orbit coupling"], "note": "The ground state's runs didn't search the filling of the open d or f shell, so a state of lower energy, perhaps with a gap, may have been missed."}], "calculated": {"the local density approximation": [{"method": "LDA", "program": "our DFT code", "notes": ["Its PAW files were made for PBE, and in tests two programs' LDA formation energies typically differed by 0.01 eV per atom, and by 0.02 in oxides."], "values": {"formation energy": -1.873}, "magnetic_order": "none", "vCPU_hours": 0.1, "longest_run": "Our DFT code, LDA single point (10 atoms, 216 k-points, spin-polarised, light settings): 9 s on 4 vCPUs (Intel Xeon)"}], "GGAs": [{"method": "BLYP", "program": "our DFT code", "values": {"formation energy": -1.573}, "magnetic_order": "none", "vCPU_hours": 0.2, "longest_run": "Our DFT code, BLYP single point (10 atoms, 864 k-points, spin-polarised): 47 s on 4 vCPUs (Intel Xeon)"}, {"method": "PBE", "program": "our DFT code", "values": {"formation energy": -1.476}, "magnetic_order": "none", "vCPU_hours": 0.17, "longest_run": "Our DFT code, PBE single point (10 atoms, 864 k-points, spin-polarised): 39 s on 4 vCPUs (Intel Xeon)"}, {"method": "PBEsol", "program": "our DFT code", "values": {"formation energy": -1.591}, "magnetic_order": "none", "vCPU_hours": 0.12, "longest_run": "Our DFT code, PBEsol relaxation (5 atoms, 9×9×9 k-mesh, spin-polarised, 5 steps): 10 s on 4 vCPUs (Intel Xeon)"}, {"method": "revPBE", "program": "our DFT code", "values": {"formation energy": -1.304}, "magnetic_order": "none", "vCPU_hours": 0.3, "longest_run": "Our DFT code, revPBE single point (10 atoms, 864 k-points, spin-polarised): 31 s on 4 vCPUs (Intel Xeon)"}, {"method": "RPBE", "program": "our DFT code", "values": {"formation energy": -1.284}, "magnetic_order": "antiferromagnetic, undecided", "vCPU_hours": 0.72, "longest_run": "Our DFT code, RPBE relaxation (10 atoms, 864 k-points, spin-polarised, 4 steps): 54 s on 16 vCPUs (Intel Xeon)"}], "GGAs with dispersion forces": [{"method": "BEEF-vdW", "program": "VASP 6.6.1", "values": {"formation energy": -1.514}, "magnetic_order": "none"}, {"method": "optB86b-vdW", "program": "VASP 6.6.1", "values": {"formation energy": -1.701}, "magnetic_order": "none"}, {"method": "optB88-vdW", "program": "VASP 6.6.1", "values": {"formation energy": -1.777}, "magnetic_order": "none"}, {"method": "PBE+D3", "program": "our DFT code", "values": {"formation energy": -1.545}, "magnetic_order": "none", "vCPU_hours": 0.12, "longest_run": "Our DFT code, PBE+D3 relaxation (5 atoms, 9×9×9 k-mesh, spin-polarised, 4 steps): 10 s on 4 vCPUs (Intel Xeon)"}, {"method": "rev-vdW-DF2", "program": "VASP 6.6.1", "values": {"formation energy": -1.68}, "magnetic_order": "none"}, {"method": "revPBE+D3", "program": "our DFT code", "values": {"formation energy": -1.429}, "magnetic_order": "none", "vCPU_hours": 0.13, "longest_run": "Our DFT code, revPBE+D3 relaxation (5 atoms, 9×9×9 k-mesh, spin-polarised, 4 steps): 10 s on 4 vCPUs (Intel Xeon)"}, {"method": "rVV10", "program": "VASP 6.6.1", "values": {"formation energy": -1.728}, "magnetic_order": "none"}, {"method": "vdW-DF-cx", "program": "VASP 6.6.1", "values": {"formation energy": -1.651}, "magnetic_order": "none"}, {"method": "vdW-DF3-opt2", "program": "VASP 6.6.1", "values": {"formation energy": -1.72}, "magnetic_order": "none"}], "meta-GGAs": [{"method": "LAK", "program": "VASP 6.6.1", "values": {"formation energy": -1.754}, "magnetic_order": "antiferromagnetic, undecided"}, {"method": "MS2", "program": "VASP 6.6.1", "values": {"formation energy": -1.538}, "magnetic_order": "none"}, {"method": "revTPSS", "program": "VASP 6.6.1", "notes": ["In our tests this functional took one or more elements, which it isn't run on, to energies that seem too low by over 0.1 eV per atom. A compound could do the same."], "values": {"formation energy": -1.518}, "magnetic_order": "none"}, {"method": "r²SCAN", "program": "our DFT code", "values": {"formation energy": -1.709, "cohesive energy": 5.25}, "magnetic_order": "antiferromagnetic, undecided", "vCPU_hours": 0.69, "longest_run": "Our DFT code, r²SCAN single point with density of states (10 atoms, 144 k-points, 1,152-point k-mesh for the density of states, spin-polarised): 47 s on 16 vCPUs (Intel Xeon)"}, {"method": "r²SCAN", "program": "VASP 6.6.1", "values": {"formation energy": -1.716, "cohesive energy": 5.22}, "magnetic_order": "antiferromagnetic, undecided"}, {"method": "r²SCAN+D3", "program": "our DFT code", "values": {"formation energy": -1.746}, "magnetic_order": "antiferromagnetic, undecided", "vCPU_hours": 0.52, "longest_run": "Our DFT code, r²SCAN+D3 relaxation (10 atoms, 864 k-points, spin-polarised, 4 steps): 18 s on 16 vCPUs (Intel Xeon)"}, {"method": "r²SCAN+D4", "program": "our DFT code", "values": {"formation energy": -1.743}, "magnetic_order": "antiferromagnetic, undecided", "vCPU_hours": 0.75, "longest_run": "Our DFT code, r²SCAN+D4 single point with band energies (10 atoms, 864 k-points, bands at 160 k-points, spin-polarised): 55 s on 16 vCPUs (Intel Xeon)"}, {"method": "r²SCAN+rVV10", "program": "our DFT code", "values": {"formation energy": -1.778, "cohesive energy": 5.45}, "magnetic_order": "antiferromagnetic, undecided", "vCPU_hours": 0.63, "longest_run": "Our DFT code, r²SCAN+rVV10 single point (10 atoms, 864 k-points, spin-polarised): 22 s on 16 vCPUs (Intel Xeon)"}, {"method": "SCAN", "program": "VASP 6.6.1", "values": {"formation energy": -1.728}, "magnetic_order": "antiferromagnetic, undecided"}, {"method": "r²SCAN+rVV10, corrected for spin–orbit coupling", "program": "our DFT code", "structure_from": "r²SCAN+rVV10", "spin_orbit_shift_from": {"formation energy": "r²SCAN+rVV10+SOC in our DFT code"}, "values": {"formation energy": -1.818}, "vCPU_hours": 0.3, "longest_run": "Our DFT code, r²SCAN+rVV10+SOC single point with density of states (10 atoms, 144 k-points, 1,152-point k-mesh for the density of states): 68 s on 16 vCPUs (AMD EPYC)"}, {"method": "r²SCAN, corrected for spin–orbit coupling", "program": "our DFT code", "structure_from": "r²SCAN", "spin_orbit_shift_from": {"formation energy": "r²SCAN+SOC in our DFT code"}, "values": {"formation energy": -1.75}, "vCPU_hours": 0.53, "longest_run": "Our DFT code, r²SCAN+SOC single point with density of states (10 atoms, 144 k-points, 1,152-point k-mesh for the density of states): 2.0 min on 16 vCPUs (Intel Xeon)"}], "hybrid functionals": [{"method": "B3LYP", "program": "our DFT code", "values": {"formation energy": -1.638}, "magnetic_order": "ferrimagnetic, undecided", "vCPU_hours": 8.8, "longest_run": "Our DFT code, B3LYP relaxation (10 atoms, 128 k-points, spin-polarised, 6 steps): 9.1 min on 16 vCPUs (Intel Xeon)"}, {"method": "HSE06", "program": "our DFT code", "values": {"formation energy": -1.507}, "magnetic_order": "ferromagnetic, undecided", "vCPU_hours": 6.8, "longest_run": "Our DFT code, HSE06 relaxation (10 atoms, 128 k-points, spin-polarised, 7 steps): 7.0 min on 16 vCPUs (Intel Xeon)"}, {"method": "HSEsol", "program": "our DFT code", "values": {"formation energy": -1.614}, "magnetic_order": "ferromagnetic, undecided", "vCPU_hours": 8.7, "longest_run": "Our DFT code, HSEsol relaxation (10 atoms, 128 k-points, spin-polarised, 5 steps): 8.6 min on 16 vCPUs (AMD EPYC)"}, {"method": "PBE0", "program": "our DFT code", "values": {"formation energy": -1.524}, "magnetic_order": "ferromagnetic, undecided", "vCPU_hours": 13, "longest_run": "Our DFT code, PBE0 relaxation (10 atoms, 128 k-points, spin-polarised, 6 steps): 20 min on 16 vCPUs (AMD EPYC)"}, {"method": "r²SCAN0", "program": "our DFT code", "values": {"formation energy": -1.695}, "magnetic_order": "ferromagnetic, undecided", "vCPU_hours": 12, "longest_run": "Our DFT code, r²SCAN0 relaxation (10 atoms, 128 k-points, spin-polarised, 9 steps): 20 min on 16 vCPUs (AMD EPYC)"}, {"method": "r²SCANh", "program": "our DFT code", "values": {"formation energy": -1.693}, "magnetic_order": "ferromagnetic, undecided", "vCPU_hours": 7.8, "longest_run": "Our DFT code, r²SCANh relaxation (10 atoms, 128 k-points, spin-polarised, 4 steps): 6.3 min on 16 vCPUs (Intel Xeon)"}, {"method": "HSE06, corrected for spin–orbit coupling", "program": "our DFT code", "structure_from": "HSE06", "spin_orbit_shift_from": {"formation energy": "r²SCAN+SOC in our DFT code"}, "values": {"formation energy": -1.549}, "vCPU_hours": 0.031, "longest_run": "Our DFT code, r²SCAN+SOC single point with density of states (5 atoms, 250 k-points, 2,000-point k-mesh for the density of states): 7 s on 16 vCPUs (AMD EPYC)"}]}, "without_a_value": [{"methods": ["HSE06+D3 in our DFT code"], "why": "It gave no result. The electrons did not reach self-consistency."}, {"methods": ["AM05 in VASP"], "why": "It ran, and gave no value of this that we count. Its report says: Elemental O couldn't be calculated in AM05, so there is no formation energy."}, {"methods": ["vdW-DF2 in VASP"], "why": "It gave no result. The electrons settled in another state when the bands were calculated."}, {"methods": ["OFR2 in VASP"], "why": "Our set-up doesn't run it."}]}